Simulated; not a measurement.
{"formula": "MgHfAu6", "space_group": "C2/m", "property": "electric field gradients and quadrupole couplings", "method": {"name": "r²SCAN", "program": "dft", "known_error": "These runs use's own PAW data, which differ from the ground state's."}, "notes": ["The gradients are for atoms at rest. Vzz is the tensor's principal value of largest size. A coupling is the size of eQVzz/h, for the isotope's tabulated quadrupole moment Q (Stone, IAEA, INDC(NDS)-0833, 2021). A site's number counts its element's sites in the structure's order.", "Spin–orbit coupling is left out, which can move the gradients at and beside Hf and Au. In our tests it moved some heavy elements' by next to nothing, and Bi's in Bi₂Se₃ by over half."], "caution": "Some of these results are doubtful; see the notes after them.", "structure": {"cell": {"a": 9.188, "b": 4.159, "c": 8.293, "beta": 116.9}, "sites": [["Mg", "2a", 0, 0, 0], ["Hf", "2c", 0, 0, 0.5], ["Au", "4i", 0.2493, 0, 0.8742], ["Au", "4i", 0.2505, 0, 0.3762], ["Au", "4i", 0.4983, 0, 0.2492]], "relaxed_in": "r²SCAN", "starting_structure": "a calculated one from the Alexandria database"}, "values": {"sites": {"Mg": {"Vzz_1e21_V_per_m2": 0.46, "asymmetry": 0.01, "isotope": "25Mg", "quadrupole_coupling_size_MHz": 2.2, "highest_NQR_line_MHz": 0.659}, "Hf": {"Vzz_1e21_V_per_m2": 4.97, "asymmetry": 0.72, "isotope": "177Hf", "quadrupole_coupling_size_MHz": 405, "highest_NQR_line_MHz": 81.9}, "Au1": {"Vzz_1e21_V_per_m2": 3.23, "asymmetry": 0.99, "isotope": "197Au", "quadrupole_coupling_size_MHz": 42.7, "highest_NQR_line_MHz": 24.6}, "Au2": {"Vzz_1e21_V_per_m2": -5.05, "asymmetry": 0.57, "Vzz_axis": "at 39° to its shortest bond (to Au)", "isotope": "197Au", "quadrupole_coupling_size_MHz": 66.8, "highest_NQR_line_MHz": 35.2}, "Au3": {"Vzz_1e21_V_per_m2": -5.47, "asymmetry": 0.64, "Vzz_axis": "at 40° to its shortest bond (to Au)", "isotope": "197Au", "quadrupole_coupling_size_MHz": 72.3, "highest_NQR_line_MHz": 38.6}}}, "ground_state": {"method": "r²SCAN", "program": "dft", "energy_above_hull_meV_per_atom": 26, "magnetic_order": "none"}, "notes_on_the_results": {"notes": ["By Löwdin's projections in the DFT code, Au1's d orbitals hold 9.74 electrons, and dxy + dx²−y² − (dxz + dyz)/2 − dz² is +0.03, with z along the axis of Vzz; Au2's d orbitals hold 9.64 electrons, and dxy + dx²−y² − (dxz + dyz)/2 − dz² is +0.01, with z along the axis of Vzz; Au3's d orbitals hold 9.70 electrons, and dxy + dx²−y² − (dxz + dyz)/2 − dz² is −0.02, with z along the axis of Vzz. These counts move charge from anions to cations, so they compare only between sites with like neighbours, and to about 0.03 electron. A positive imbalance makes Vzz more positive, but uneven p orbitals, which aren't counted, often outweigh it.", "The gradient at Au1, Au2 and Au3 is less sure than the known error says. Those of linear gold(I) were 11 to 38% too small, and those of square-planar gold(III) up to 1.9 mm/s off, most of all where the measured one is near zero.", "At Mg and Hf, a coarser mesh of k-points may change the gradient by up to a quarter, or by 0.04 × 10²¹ V/m² where it is small.", "Where the asymmetry is near 1, Vzz's sign and axis say little."]}, "run_times": {"this_property": ["r²SCAN single point with electric field gradients (8 atoms, 2,880 k-points): 38 s on 16 vCPUs (Intel Xeon).", "r²SCAN single point with electric field gradients on a coarser k-mesh as a check (8 atoms, 1,500 k-points): 3.5 min on 4 vCPUs (Intel Xeon).", "r²SCAN single point (8 atoms, 576 k-points): 17 s on 16 vCPUs (AMD EPYC).", "Together these used 29 vCPU-minutes."]}}